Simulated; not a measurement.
{"formula": "Li3AlF6", "space_group": "Pna2_1", "property": "point defect", "of": {"defect": "S on F's site", "site": ["F", "4a", 0.0279, 0.0971, 0.6445]}, "method": {"name": "r²SCAN supercell at one k-point, searched from several starting structures in PBEsol, corrected for its size, and set against HSE06's band edges", "program": "VASP 6.6.1, with our DFT code for the band edges and the permittivity, and pydefect 0.10.1 for the correction", "known_error": "Twenty-four acceptors' levels were 0.26 eV from measured ones on average, and mostly too deep; formation energies were 0.5 eV off for Schottky and Frenkel pairs, nearly all in halides, and a like calculation of neutral oxygen vacancies was 0.8 eV off."}, "notes": ["The remaining notes are on the crystal's structure and ground state.", "The gap of a halide in r²SCAN is typically 25 to 35% too narrow, by our tests."], "caution": "Some of these results are doubtful; see the notes after them.", "structure": {"cell": {"a": 9.433, "b": 8.188, "c": 4.853}, "sites": [["Li", "4a", 0.1041, 0.0474, 0], ["Li", "4a", 0.1253, 0.6452, 0.4892], ["Li", "4a", 0.1464, 0.4517, 0.994], ["Al", "4a", 0.1285, 0.2597, 0.496], ["F", "4a", 0.0127, 0.4101, 0.6645], ["F", "4a", 0.0241, 0.257, 0.1847], ["F", "4a", 0.0279, 0.0971, 0.6445], ["F", "4a", 0.2255, 0.4334, 0.356], ["F", "4a", 0.237, 0.2659, 0.8009], ["F", "4a", 0.2458, 0.1173, 0.3221]], "relaxed_in": "r²SCAN", "starting_structure": "a calculated one from the Materials Project"}, "values": {"stable_charges": null, "transition_levels": null, "formation_energy_with_fermi_level_at_valence_band_top_eV": null, "formation_energy_with_fermi_level_in_mid_gap_eV": null}, "ground_state": {"method": "r²SCAN", "program": "our DFT code", "energy_above_hull_meV_per_atom": 0, "magnetic_order": "none"}, "notes_on_the_results": {"notes": ["Charges from +3 to −1 were calculated, in a supercell of 80 atoms whose images lie 9.5 Å apart. There, at one mean-value k-point, away from Γ, VASP relaxed 18 defect structures with PBEsol, and then, with r²SCAN, the best at each charge that the defect held. A relaxation stops, often at its first step in the second functional, once it is predicted to gain under 4 meV more in the first or 8 meV in the second, and that gain is counted. One that runs out of steps may have up to 50 meV left. The size correction (after Kumagai and Oba) uses a static permittivity of 6.8 to 7.7 by axis. Of three sites it is on the one that is lowest at a charge of −1, by 0.07 and 0.14 eV in PBEsol. Its other charges were started only there, and on another site its levels may differ. Of the six sites that F has, only three were calculated.", "The band edges are HSE06's, by our DFT code, 10.7 eV apart. Aligned by the mean electrostatic potential, HSE06's valence-band top lies 1.13 eV below r²SCAN's, and its conduction-band bottom 0.28 eV above r²SCAN's, whose gap is 9.29 eV with the supercell's settings. Unless it is said below, a deep level stays put while those edges move, so its depth changes by that edge's shift.", "The defect's levels aren't settled, since at a charge of +3 the whole cell rearranged. Started from the same rearrangement, the perfect supercell gains nothing that matters in PBEsol, so the rearrangement is the defect's own, and reaches too far for this cell.", "The study goes on without counting those runs of the defect, so none of the numbers below is settled. As the Fermi level rises through the gap, the defect's charge goes from +3 to +2, then +1, then 0, then −1. (+3/+2) lies 2.46 eV above the valence-band top and 8.24 eV below the conduction-band bottom. (+2/+1) lies 3.17 eV above the valence-band top and 7.53 eV below the conduction-band bottom. (+1/0) lies 3.67 eV above the valence-band top and 7.02 eV below the conduction-band bottom. (0/−1) lies 5.77 eV above the valence-band top and 4.92 eV below the conduction-band bottom. A missing state could only deepen the acceptor level.", "At a charge of −1, it has 3 Li at 2.18 to 2.30 Å and 1 Al at 2.19 Å, where F had 1 Al at 1.79 Å and 2 Li at 1.86 to 1.91 Å, and lies 0.3 Å off the site, and 2 Li atoms have moved 0.8 to 0.9 Å off their sites. At a charge of 0, with one unpaired electron and 86% of the atoms' spin on one S, it has 2 Li at 2.24 to 2.38 Å and 1 Al at 2.28 Å, where F had 1 Al at 1.79 Å and 2 Li at 1.86 to 1.91 Å, and lies 0.3 Å off the site, and one Li atom has moved 0.8 Å away from the defect's site. At a charge of +1, it has 1 F at 1.73 Å, where F had 1 Al at 1.79 Å and 2 Li at 1.86 to 1.91 Å (of which 2 Li are now 2.24 to 2.42 Å away and 1 Al is now 2.32 Å away), and lies 0.5 Å off the site, and one F atom has moved 0.9 Å towards the defect's site. At a charge of +2, with one unpaired electron and 75% of the atoms' spin on one S, it has 1 F at 1.66 Å, where F had 1 Al at 1.79 Å and 2 Li at 1.86 to 1.91 Å (of which 2 Li are now 2.76 to 3.10 Å away and 1 Al is now 2.55 Å away), and lies 0.9 Å off the site, and one Li atom has moved 2.7 Å off its site. At a charge of +3, it has 2 F at 1.69 to 1.72 Å, where F had 1 Al at 1.79 Å and 2 Li at 1.86 to 1.91 Å (of which 2 Li are now 2.82 to 3.15 Å away and 1 Al is now 3.25 Å away), and lies 1.4 Å off the site, and one Li atom has moved 2.5 Å off its site.", "Formation energy, not settled: 2.63 eV with the Fermi level in mid-gap (−6.67 eV at the valence-band top and −2.30 eV at the conduction-band bottom), under the conditions of growth that favour the defect most, with chemical potentials, counted from the elements at 0 K, of 0.00 eV for S and −4.04 eV for F, in equilibrium with elemental S, solid LiF from the Materials Project and solid LiAlS₂ from the Materials Project. Where the energy is below zero, the defect would form until it had moved the Fermi level.", "At a charge of −1 the defect can capture a hole from the valence-band top, which frees 5.77 eV. Its luminescence isn't settled, since its levels aren't, so these numbers are only for information. The atoms then move, by 3.3 amu^½ Å in mass-weighted distance, and give 1.98 eV to phonons, so the emission peaks at 3.79 eV. Of that relaxation, 0.82 eV is the correction for the cell's size, mostly for the ions' polarisation beyond it. The motion and its forces are only those within the cell. By the forces that set off that motion, the phonons' mean energy is 55 meV, and so the Huang–Rhys factor is 36. That makes the band 0.78 eV wide at half its height in the cold, and 0.88 eV at 300 K. The two states' parabolas cross 1.8 eV up, which is the classical barrier to capture without light. Any error in HSE06's gap passes into these energies.", "At a charge of +3 at least one starting structure didn't settle, or rearranged the whole cell, and is left out.", "These further numbers aren't settled. Another state at a charge of +3 isn't counted, since the whole cell rearranged. If it is counted, then by r²SCAN's own states, at +3, +2, +1, 0 and −1, (+3/+2) lies 2.84 eV above the valence-band top.", "No charge more positive than +3 was calculated, though it may reach one, so a level may be missing, and the formation energy too high. Only the nearest neighbours are listed, so longer bonds may be left out.", "Another form of this crystal is 2 meV per atom lower, so this one may be unstable to a distortion that this supercell can't hold."]}, "run_times": {"this_property": ["Our DFT code, r²SCAN single point (40 atoms, 45 k-points): 24 s on 4 vCPUs (Intel Xeon).", "Our DFT code, HSE06 single point (40 atoms, 16 k-points): 1.8 min on 16 vCPUs (AMD EPYC).", "Our DFT code, r²SCAN single point with band energies (40 atoms, 54 k-points, bands at 4 k-points): 10 s on 16 vCPUs (AMD EPYC).", "Our DFT code, r²SCAN DFPT Γ-point phonons, permittivity and Born charges with their ground state (40 atoms, 45 k-points, further k-points of its own for the field's response): 2.6 min on 16 vCPUs (AMD EPYC).", "pydefect, finite-size charge corrections, 22 runs: 1 to 4 s each on 4 vCPUs, summing to 52 s.", "Its runs, timed or not, include those on the perfect crystal, and any on an element, but not those behind its hull of competing phases."]}}